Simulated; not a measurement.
{"formula": "Y2Pd4ZnAl3", "space_group": "P-4m2", "property": "electric field gradients and quadrupole couplings", "method": {"name": "r²SCAN", "program": "our DFT code", "known_error": "In our tests on 74 crystals, 83 quadrupole couplings of various elements lay typically 10% from the measured ones, and within 25% four times in five, though small ones can be far off."}, "notes": ["The gradients are for atoms at rest. Vzz is the tensor's principal value of largest size. A coupling is the size of eQVzz/h, for the isotope's tabulated quadrupole moment Q (Stone, IAEA, INDC(NDS)-0833, 2021). A site's number counts its element's sites in the structure's order."], "caution": "Some of these results are doubtful; see the notes after them.", "values": {"sites": {"Y": {"Vzz_1e21_V_per_m2": 3.21, "asymmetry": 0.21}, "Pd1": {"Vzz_1e21_V_per_m2": 1.65, "asymmetry": 0.0, "isotope": "105Pd", "quadrupole_coupling_size_MHz": 26.3, "highest_NQR_line_MHz": 7.89}, "Pd2": {"Vzz_1e21_V_per_m2": 1.57, "asymmetry": 0.0, "isotope": "105Pd", "quadrupole_coupling_size_MHz": 25.1, "highest_NQR_line_MHz": 7.53}, "Pd3": {"Vzz_1e21_V_per_m2": -1.23, "asymmetry": 0.68, "isotope": "105Pd", "quadrupole_coupling_size_MHz": 19.6, "highest_NQR_line_MHz": 5.47}, "Zn": {"Vzz_1e21_V_per_m2": -0.5, "asymmetry": 0.0, "isotope": "67Zn", "quadrupole_coupling_size_MHz": 1.46, "highest_NQR_line_MHz": 0.438}, "Al1": {"Vzz_1e21_V_per_m2": -1.17, "asymmetry": 0.0, "Vzz_axis": "along c", "isotope": "27Al", "quadrupole_coupling_size_MHz": 4.13, "highest_NQR_line_MHz": 1.24}, "Al2": {"Vzz_1e21_V_per_m2": -0.78, "asymmetry": 0.06, "Vzz_axis": "along c (towards a neighbouring Pd)", "isotope": "27Al", "quadrupole_coupling_size_MHz": 2.77, "highest_NQR_line_MHz": 0.832}}}, "structure": {"cell": {"a": 4.212, "c": 10.334}, "sites": [["Y", "2g", 0, 0.5, 0.25], ["Pd", "1a", 0, 0, 0], ["Pd", "1b", 0.5, 0.5, 0], ["Pd", "2g", 0, 0.5, 0.6371], ["Zn", "1c", 0.5, 0.5, 0.5], ["Al", "1d", 0, 0, 0.5], ["Al", "2g", 0, 0.5, 0.8737]], "relaxed_in": "r²SCAN", "starting_structure": "a calculated one from the Alexandria database"}, "ground_state": {"method": "r²SCAN", "program": "our DFT code", "energy_above_hull_meV_per_atom": 54, "magnetic_order": "none"}, "notes_on_the_results": {"notes": ["By Löwdin's projections, Al1's p orbital along the axis of Vzz holds 0.87 electrons, and the two across it 0.85 each on average; Al2's p orbital along the axis of Vzz holds 0.80 electrons, and the two across it 0.81 each on average. These counts move charge from anions to cations, so they compare only between sites with like neighbours, and to about 0.03 electron. In our tests an imbalance of under 0.2 electron followed the gradient poorly.", "The gradient at Pd1, Pd2 and Pd3 is what is left of large parts that cancel. In our repeats of gradients over 0.3 × 10²¹ V/m² that passed our other checks, our DFT code's and VASP's sizes differed by over a quarter at 3 of 36 sites of Pd and 12 of 55 of Pt.", "At Y, Pd1, Pd2, Pd3 and Zn, a coarser mesh of k-points may change the gradient by up to a quarter, or by 0.04 × 10²¹ V/m² where it is small."]}, "run_times": {"this_property": ["Our DFT code, r²SCAN single point with electric field gradients (10 atoms, 2,250 k-points): 27 s on 16 vCPUs (AMD EPYC).", "Our DFT code, r²SCAN single point with electric field gradients (10 atoms, 968 k-points): 37 s on 4 vCPUs (AMD EPYC).", "Our DFT code, r²SCAN single point (10 atoms, 486 k-points): 35 s on 4 vCPUs (AMD EPYC).", "Together these used 12 vCPU-minutes."]}}